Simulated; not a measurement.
{"formula": "La6NiRu2Cl3", "space_group": "C2/m", "property": "Mössbauer parameters", "of": {"nucleus": "99Ru"}, "method": {"name": "r²SCAN+rVV10", "program": "dft", "known_error": "In our tests its isomer shifts missed 11 measured ones by 0.06 mm/s on average, of a range of 1.9."}, "notes": ["The parameters are for atoms at rest. Velocities are for the γ ray of 89.4 keV. The coupling is eQVzz, for the excited level's tabulated quadrupole moment Q of +231 mb (Stone, IAEA, INDC(NDS)-0833, 2021).", "The isomer shift is against Ru metal, from the density at the nucleus by a straight line that is fitted to the measured shifts of 11 sites. Four of those are complex ions, which we calculated in salts of our own choice. We haven't compared this nucleus's calculated couplings with measured ones."], "values": {"sites": {"Ru": {"isomer_shift_mm_per_s": 0.57, "quadrupole_coupling_mm_per_s": -0.46, "Vzz_1e21_V_per_m2": -5.97, "asymmetry": 0.01, "Vzz_axis": "at 56° to its shortest bond (to La)"}}}, "structure": {"cell": {"a": 7.045, "b": 12.194, "c": 7.943, "beta": 107.15}, "sites": [["La", "4i", 0.2688, 0, 0.7931], ["La", "8j", 0.2374, 0.1686, 0.2063], ["Ni", "2a", 0, 0, 0], ["Ru", "4g", 0, 0.3336, 0], ["Cl", "2d", 0, 0.5, 0.5], ["Cl", "4h", 0, 0.1691, 0.5]], "relaxed_in": "r²SCAN+rVV10", "starting_structure": "a calculated one from the Alexandria database"}, "ground_state": {"method": "r²SCAN+rVV10", "program": "dft", "energy_above_hull_meV_per_atom": 0, "magnetic_order": "none"}, "notes_on_the_results": {"notes": ["By Löwdin's projections, Ru's d orbitals hold 7.57 electrons, and dxy + dx²−y² − (dxz + dyz)/2 − dz² is 0.00, with z along the axis of Vzz. These counts move charge from anions to cations, so they compare only between sites with like neighbours, and to about 0.03 electron. A positive imbalance makes Vzz more positive, but uneven p orbitals, which aren't counted, often outweigh it."]}, "run_times": {"this_property": ["r²SCAN+rVV10 single point with electric field gradients, 2 runs (12 atoms): 27 s (294 k-points) and 51 s (648 k-points) on 16 vCPUs (Intel Xeon).", "r²SCAN+rVV10 single point (12 atoms, 294 k-points): 43 s on 16 vCPUs (Intel Xeon).", "Together these used 32 vCPU-minutes."]}}